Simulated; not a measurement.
{"formula": "NaThO(AsO4)", "space_group": "C2/c", "property": "electric field gradients and quadrupole couplings", "method": {"name": "r²SCAN", "program": "dft", "known_error": "In our tests on 74 crystals, 83 quadrupole couplings of various elements lay typically 10% from the measured ones, and within 25% four times in five, though small ones can be far off."}, "notes": ["The gradients are for atoms at rest. Vzz is the tensor's principal value of largest size. A coupling is the size of eQVzz/h, for the isotope's tabulated quadrupole moment Q (Stone, IAEA, INDC(NDS)-0833, 2021). A site's number counts its element's sites in the structure's order.", "Spin–orbit coupling is left out, which can move the gradients at and beside Th. In our tests it moved some heavy elements' by next to nothing, and Bi's in Bi₂Se₃ by over half.", "We haven't compared a gradient at Th with measurement, so the known error doesn't cover it.", "The remaining notes are on the crystal's structure and ground state.", "The gap in r²SCAN is typically 20 to 30% too narrow, by our tests.", "With spin–orbit coupling a gap in r²SCAN is usually too narrow, so it needn't be nearer the real one than the gap without."], "structure": {"cell": {"a": 7.867, "b": 9.329, "c": 8.144, "beta": 115.27}, "sites": [["Na", "4e", 0, 0.3291, 0.25], ["Th", "4a", 0, 0, 0], ["As", "4e", 0, 0.6582, 0.25], ["O", "4e", 0, 0.0874, 0.25], ["O", "8f", 0.0693, 0.237, 0.6204], ["O", "8f", 0.1732, 0.4533, 0.8834]], "relaxed_in": "r²SCAN", "starting_structure": "a calculated one from the Alexandria database"}, "values": {"sites": {"Na": {"Vzz_1e21_V_per_m2": -2.37, "asymmetry": 0.4, "isotope": "23Na", "quadrupole_coupling_size_MHz": 5.95, "highest_NQR_line_MHz": 3.06}, "Th": {"Vzz_1e21_V_per_m2": -41.7, "asymmetry": 0.26, "isotope": "229Th", "quadrupole_coupling_size_MHz": 3137, "highest_NQR_line_MHz": 928}, "As": {"Vzz_1e21_V_per_m2": -1.56, "asymmetry": 0.66, "Vzz_axis": "along b", "isotope": "75As", "quadrupole_coupling_size_MHz": 11.7, "highest_NQR_line_MHz": 6.28}, "O1": {"Vzz_1e21_V_per_m2": -2.22, "asymmetry": 0.38, "isotope": "17O", "quadrupole_coupling_size_MHz": 1.37, "highest_NQR_line_MHz": 0.401}, "O2": {"Vzz_1e21_V_per_m2": 12.5, "asymmetry": 0.08, "isotope": "17O", "quadrupole_coupling_size_MHz": 7.74, "highest_NQR_line_MHz": 2.32}, "O3": {"Vzz_1e21_V_per_m2": 12.3, "asymmetry": 0.1, "isotope": "17O", "quadrupole_coupling_size_MHz": 7.61, "highest_NQR_line_MHz": 2.28}}}, "ground_state": {"method": "r²SCAN", "program": "dft", "energy_above_hull_meV_per_atom": 90, "magnetic_order": "none"}, "notes_on_the_results": {"notes": ["By Löwdin's projections, As's p orbital along the axis of Vzz holds 0.67 electrons, and the two across it 0.66 each on average. These counts move charge from anions to cations, so they compare only between sites with like neighbours, and to about 0.03 electron. In our tests an imbalance of under 0.2 electron followed the gradient poorly."]}, "run_times": {"this_property": ["r²SCAN single point with electric field gradients (16 atoms, 144 k-points): 4 s on 16 vCPUs (AMD EPYC).", "r²SCAN single point (16 atoms, 144 k-points): 7 s on 16 vCPUs (AMD EPYC).", "Together these used 2.9 vCPU-minutes."]}}